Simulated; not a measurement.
{"material": "amorphous SiO₂/largely crystalline HfO₂ with an oxide layer of 75% In and 25% Ta", "family": "dipole layers between amorphous silica and largely crystalline hafnia", "design": {"dopant": "Ta", "codopant": "In", "share": 75}, "added_cations_1e14_per_cm2": {"In": 5.44, "Ta": 1.81}, "method": "Learned potentials made this structure. NEP89 quenched the two films, and PET-MAD relaxed them, and then, with every mass set to 25 u, melted the middle of the stack at 5000 K, held it at 3200 K for 4.5 ps, cooled it to 1400 K in 9 ps and then to 100 K, and relaxed it. r²SCAN at 500 eV (PAW, Γ point, dipole correction) then relaxed it for up to 12 steps, towards 0.12 eV/Å. Atoms tagged 0 stayed where the potentials put them, and those tagged 2 moved as one body. The undoped stacks' and crystalline oxides' values were calculated beforehand in the DFT code, with the same PAW files. A threshold shift is the vacuum step of a blank, which is the same stack with a layer of HfO₂, less this stack's.", "check_against_measurements": "This method missed its check: for six elements, differences between mean shifts were 0.32 V off, where 0.25 was allowed and predicting no change gives 0.44. That supports a large change's direction, and not its size. The other quantities are unchecked. No measured shift was compared for In.", "limits": "There is no silicon channel, gate metal or fixed charge, and the layer was put at the interface by hand. The potentials have no explicit long-range electrostatics. PET-MAD's energies favour large dipoles more than r²SCAN's do, so it probably exaggerates differences between layers. The slab's free faces can set its gap. The melt's height is fixed by an assumed volume for each oxide, which the added thickness mostly repeats.", "note": "This is one small glass. Its step scatters from glass to glass by 0.6 to 1.2 V, depending on the layer, so only the mean of many is a prediction. A state's shares are as the DFT code divides it among the atoms, and another division would give other shares.", "zero_of_the_shifts": "The blank only adds HfO₂ to HfO₂, which should shift nothing, yet its vacuum step lies 0.26 ± 0.05 V from that of the stack with no layer, for an unknown cause. So the zero of these shifts is unsure by about that much, and those from the blank were mostly more negative than the measured ones. This layer's mean shift is negative from the blank and positive from the stack with no layer, so the calculation doesn't show which way it moves a threshold.", "threshold_shift_of_all_cells_V": {"mean": -0.159, "standard_error": 0.066, "cells": 127, "mean_from_the_stack_with_no_layer": 0.106}, "r2SCAN": {"vacuum_step_hafnia_less_silica_eV": -0.98, "slab_gap_eV": 3.268, "highest_filled_state_shares": {"Si": 0.0, "O": 0.95, "Hf": 0.05, "In": 0.0, "Ta": 0.0}, "lowest_empty_state_shares": {"Si": 0.04, "O": 0.54, "Hf": 0.03, "In": 0.35, "Ta": 0.05}, "threshold_shift_V": -0.5, "largest_force_left_eV_per_angstrom": 0.562, "dopants": {"In": {"effective_coordination_number": 4.72, "oxygen_bond_angstrom": 2.116, "share_of_its_oxygens_on_Si": 0.48, "share_of_its_oxygens_on_Hf": 0.43}, "Ta": {"effective_coordination_number": 4.38, "oxygen_bond_angstrom": 1.906, "share_of_its_oxygens_on_Si": 0.5, "share_of_its_oxygens_on_Hf": 0.25}}, "Si_O_Si_bridges": 40, "oxygens_on_one_Si": 16, "O_O_bonds": 0}, "structure_from_the_learned_potentials": {"cell_angstrom": [10.5, 10.5, 29.0], "elements": "Si O Si O O O O O O Si O O Si O O O Si O O O Si O O O Si O O O O O Si O Si Si Si Si Si Si O O O O O Si Si O O O Si O O Si O Si Si O O Si O Si O O O O Si O O O O O Si O O Hf O O O O O O O O Hf Hf O Hf O O Hf O O O O O O O O O Hf Hf Hf Hf Hf Hf Hf O Hf O O O O O Hf Hf Hf Hf O O O Hf O O O Hf O O O Hf O O O O O Hf Hf O O O O Hf O Hf O O In O O O O O In In O O O In O O O In Ta Ta In O O O", "tags": "0010100110000100011111110000010100001110001101101101011001100100011011102112212211121121212121122212121112211112112122112222112222121221121212211111111111111111111111", "positions_angstrom": [[4.132, 8.754, 5.809], [2.688, 8.373, 5.107], [2.381, 8.273, 13.344], [7.721, 10.191, 6.17], [7.937, 9.642, 11.635], [3.812, 10.216, 6.416], [1.936, 1.716, 5.927], [3.688, 1.144, 10.943], [6.11, 1.762, 16.786], [5.612, 3.394, 6.52], [0.353, 2.418, 8.017], [10.269, 0.332, 6.523], [8.254, 7.881, 8.344], [9.465, 2.917, 10.198], [8.756, 3.938, 7.779], [3.432, 5.638, 8.227], [9.342, 2.672, 8.61], [3.722, 3.388, 9.68], [1.633, 6.945, 12.733], [5.973, 2.198, 10.476], [4.26, 7.775, 11.15], [5.866, 4.773, 10.482], [8.103, 1.737, 14.448], [1.506, 6.245, 9.977], [0.407, 1.832, 6.478], [3.043, 1.366, 8.196], [9.001, 9.326, 8.327], [4.945, 4.82, 6.097], [0.233, 7.231, 5.428], [0.456, 8.41, 10.812], [9.237, 6.753, 5.867], [3.507, 7.82, 9.73], [8.638, 3.799, 6.152], [2.546, 6.866, 8.852], [3.883, 5.871, 6.672], [1.753, 7.31, 5.954], [0.746, 6.896, 11.278], [4.513, 1.736, 16.349], [1.458, 2.196, 10.358], [9.83, 2.774, 5.651], [2.514, 5.866, 5.777], [5.71, 3.415, 8.125], [0.305, 3.5, 12.536], [0.277, 9.778, 14.904], [7.04, 8.724, 5.951], [7.303, 7.261, 12.409], [0.578, 8.683, 16.016], [8.46, 1.379, 8.132], [5.352, 3.464, 9.655], [10.183, 1.174, 12.085], [4.424, 7.41, 6.697], [7.23, 8.249, 11.143], [5.634, 8.903, 5.146], [5.207, 4.86, 11.978], [0.156, 2.507, 11.245], [9.16, 6.843, 7.49], [8.917, 5.226, 5.439], [2.937, 1.972, 9.736], [7.953, 7.538, 9.881], [3.354, 1.25, 6.628], [6.888, 8.104, 7.472], [9.934, 6.115, 11.781], [7.098, 3.296, 5.855], [4.581, 2.198, 6.116], [8.854, 0.055, 7.282], [1.235, 9.429, 13.533], [5.58, 0.923, 12.858], [1.863, 7.658, 7.574], [5.673, 8.491, 10.852], [4.38, 6.285, 11.866], [4.959, 1.843, 11.734], [8.114, 7.74, 5.204], [9.215, 1.488, 23.839], [4.037, 3.135, 19.547], [8.226, 4.944, 20.182], [6.406, 1.485, 23.889], [9.216, 4.99, 23.837], [8.144, 6.848, 18.211], [1.476, 3.236, 22.077], [3.971, 8.486, 23.84], [5.219, 8.684, 19.889], [0.257, 4.997, 19.839], [1.147, 8.485, 17.942], [0.01, 10.235, 23.466], [8.083, 8.463, 20.281], [6.87, 1.619, 18.713], [3.966, 1.493, 23.835], [3.853, 4.484, 17.954], [7.843, 1.487, 22.366], [8.148, 1.542, 20.264], [4.007, 6.736, 21.88], [4.344, 0.251, 15.609], [9.222, 8.488, 23.84], [4.267, 3.017, 15.394], [3.017, 4.966, 20.164], [3.963, 4.99, 23.84], [6.405, 4.986, 23.89], [4.001, 3.243, 21.88], [4.23, 4.881, 16.067], [5.26, 6.737, 23.466], [6.792, 8.287, 18.7], [2.594, 4.988, 22.364], [9.683, 3.305, 19.729], [9.549, 6.66, 19.688], [3.944, 6.867, 19.766], [6.726, 3.237, 22.076], [0.013, 6.737, 23.461], [0.931, 3.218, 18.143], [0.278, 6.606, 17.936], [0.103, 1.472, 19.922], [2.61, 9.982, 18.191], [9.252, 3.236, 21.882], [1.712, 5.172, 18.029], [1.473, 1.285, 18.389], [7.843, 4.987, 22.366], [3.858, 10.138, 19.792], [9.255, 10.235, 21.882], [1.156, 4.987, 23.887], [9.335, 9.708, 14.071], [9.357, 10.234, 19.716], [1.156, 1.486, 23.893], [6.412, 8.488, 23.891], [6.729, 10.236, 22.074], [5.255, 3.237, 23.464], [0.633, 0.8, 15.335], [7.695, 10.211, 18.425], [6.731, 6.738, 22.079], [5.263, 10.235, 23.464], [1.479, 10.237, 22.078], [4.005, 10.234, 21.883], [0.029, 8.489, 19.683], [9.256, 6.738, 21.88], [3.532, 1.899, 17.668], [2.598, 8.488, 22.366], [2.592, 1.487, 22.367], [5.225, 1.109, 19.651], [5.669, 6.484, 18.892], [1.482, 6.739, 22.072], [9.62, 3.893, 15.062], [0.006, 3.236, 23.466], [2.754, 7.064, 18.168], [7.847, 8.487, 22.367], [1.162, 8.485, 23.889], [2.739, 8.471, 20.34], [9.888, 5.25, 13.579], [2.715, 1.504, 20.127], [5.941, 3.438, 19.281], [3.494, 8.695, 12.249], [8.39, 6.335, 14.743], [2.278, 5.207, 16.094], [7.736, 3.186, 15.875], [7.022, 5.002, 18.388], [6.181, 5.07, 13.287], [6.327, 8.823, 14.362], [5.161, 6.747, 15.301], [10.168, 2.112, 14.119], [6.431, 4.674, 16.384], [5.438, 8.768, 17.167], [4.539, 3.394, 12.283], [7.312, 0.084, 13.524], [4.781, 8.896, 15.493], [6.746, 6.703, 14.12], [10.026, 9.652, 12.019], [0.065, 10.375, 18.035], [3.112, 8.235, 14.791], [8.37, 3.099, 18.037]]}, "structure_after_r2SCAN": {"cell_angstrom": [10.5, 10.5, 29.0], "elements": "Si O Si O O O O O O Si O O Si O O O Si O O O Si O O O Si O O O O O Si O Si Si Si Si Si Si O O O O O Si Si O O O Si O O Si O Si Si O O Si O Si O O O O Si O O O O O Si O O Hf O O O O O O O O Hf Hf O Hf O O Hf O O O O O O O O O Hf Hf Hf Hf Hf Hf Hf O Hf O O O O O Hf Hf Hf Hf O O O Hf O O O Hf O O O Hf O O O O O Hf Hf O O O O Hf O Hf O O In O O O O O In In O O O In O O O In Ta Ta In O O O", "tags": "0010100110000100011111110000010100001110001101101101011001100100011011102112212211121121212121122212121112211112112122112222112222121221121212211111111111111111111111", "positions_angstrom": [[4.132, 8.754, 5.809], [2.688, 8.373, 5.107], [2.344, 8.264, 13.166], [7.721, 10.191, 6.17], [7.862, 9.655, 11.456], [3.812, 10.216, 6.416], [1.936, 1.716, 5.927], [3.703, 1.149, 10.918], [5.765, 1.561, 16.07], [5.612, 3.394, 6.52], [0.353, 2.418, 8.017], [10.269, 0.332, 6.523], [8.254, 7.881, 8.344], [9.487, 2.928, 10.193], [8.756, 3.938, 7.779], [3.432, 5.638, 8.227], [9.342, 2.672, 8.61], [3.706, 3.4, 9.658], [1.776, 6.93, 12.466], [5.978, 2.219, 10.43], [4.284, 7.758, 11.148], [5.879, 4.817, 10.363], [8.151, 1.573, 14.182], [1.449, 6.154, 9.868], [0.407, 1.832, 6.478], [3.043, 1.366, 8.196], [9.001, 9.326, 8.327], [4.945, 4.82, 6.097], [0.233, 7.231, 5.428], [0.287, 8.24, 10.662], [9.237, 6.753, 5.867], [3.406, 7.834, 9.804], [8.638, 3.799, 6.152], [2.546, 6.866, 8.852], [3.883, 5.871, 6.672], [1.753, 7.31, 5.954], [0.684, 6.765, 11.193], [4.174, 1.543, 15.638], [1.466, 2.184, 10.311], [9.83, 2.774, 5.651], [2.514, 5.866, 5.777], [5.71, 3.415, 8.125], [0.434, 3.419, 12.552], [0.191, 9.584, 14.632], [7.04, 8.724, 5.951], [7.321, 7.311, 12.411], [0.41, 8.291, 15.5], [8.46, 1.379, 8.132], [5.331, 3.479, 9.629], [10.206, 1.136, 11.99], [4.424, 7.41, 6.697], [7.227, 8.199, 11.083], [5.634, 8.903, 5.146], [5.288, 4.87, 11.875], [0.192, 2.509, 11.229], [9.16, 6.843, 7.49], [8.917, 5.226, 5.439], [2.941, 1.976, 9.721], [7.981, 7.458, 9.86], [3.354, 1.25, 6.628], [6.888, 8.104, 7.472], [10.036, 5.957, 11.97], [7.098, 3.296, 5.855], [4.581, 2.198, 6.116], [8.854, 0.055, 7.282], [1.202, 9.425, 13.265], [5.637, 0.973, 12.799], [1.863, 7.658, 7.574], [5.684, 8.399, 10.711], [4.429, 6.275, 11.855], [4.973, 1.863, 11.688], [8.114, 7.74, 5.204], [8.824, 1.098, 23.115], [3.576, 2.735, 18.831], [7.808, 4.59, 19.492], [6.015, 1.096, 23.165], [8.825, 4.6, 23.113], [7.676, 6.542, 17.546], [1.085, 2.847, 21.354], [3.58, 8.097, 23.116], [4.854, 8.206, 19.425], [-0.157, 4.625, 19.098], [0.854, 8.081, 17.467], [-0.381, 9.845, 22.742], [7.683, 8.102, 19.58], [6.477, 1.277, 17.988], [3.575, 1.103, 23.111], [3.301, 4.138, 17.174], [7.452, 1.098, 21.642], [7.769, 1.187, 19.538], [3.616, 6.346, 21.156], [4.032, 0.09, 14.85], [8.831, 8.099, 23.116], [3.856, 2.897, 14.793], [2.598, 4.575, 19.437], [3.572, 4.601, 23.117], [6.014, 4.596, 23.166], [3.61, 2.854, 21.156], [3.759, 4.759, 15.431], [4.869, 6.347, 22.742], [6.341, 7.983, 18.102], [2.204, 4.598, 21.64], [9.293, 2.894, 19.038], [9.109, 6.307, 18.986], [3.541, 6.482, 19.075], [6.335, 2.848, 21.352], [-0.378, 6.347, 22.738], [0.585, 2.837, 17.438], [-0.165, 6.269, 17.257], [-0.278, 1.084, 19.145], [2.235, 9.647, 17.48], [8.861, 2.846, 21.158], [1.196, 4.794, 17.382], [1.064, 0.866, 17.55], [7.452, 4.598, 21.642], [3.567, 9.755, 19.017], [8.864, 9.846, 21.158], [0.766, 4.598, 23.163], [9.284, 9.627, 13.81], [8.963, 9.865, 19.011], [0.765, 1.096, 23.169], [6.021, 8.099, 23.168], [6.338, 9.846, 21.35], [4.865, 2.848, 22.74], [0.597, 0.568, 15.252], [7.301, 9.863, 17.722], [6.34, 6.349, 21.355], [4.872, 9.846, 22.74], [1.088, 9.848, 21.354], [3.615, 9.844, 21.159], [-0.376, 8.091, 19.104], [8.865, 6.349, 21.156], [3.202, 1.568, 16.972], [2.208, 8.099, 21.642], [2.201, 1.098, 21.643], [4.883, 0.754, 18.988], [5.172, 6.193, 18.03], [1.091, 6.349, 21.348], [9.547, 3.74, 15.001], [-0.385, 2.846, 22.742], [2.353, 6.598, 17.461], [7.457, 8.098, 21.643], [0.772, 8.096, 23.165], [2.315, 8.098, 19.538], [10.369, 5.257, 13.885], [2.349, 1.082, 19.389], [5.464, 3.103, 18.535], [3.658, 8.726, 12.314], [8.418, 6.211, 14.702], [1.714, 5.019, 15.222], [7.492, 3.128, 15.275], [6.565, 4.692, 17.773], [6.371, 4.993, 13.077], [6.314, 8.75, 14.401], [4.992, 6.714, 15.003], [10.188, 2.026, 14.036], [6.087, 4.542, 15.722], [4.782, 8.929, 16.985], [4.566, 3.435, 12.186], [7.258, -0.088, 13.434], [4.537, 8.759, 15.187], [6.794, 6.586, 14.077], [9.956, 9.649, 11.75], [-0.346, 9.896, 17.378], [2.856, 8.028, 14.677], [7.968, 2.778, 17.412]]}, "run_times": ["melt and quench of 2 cells with the learned potential PET-MAD, 64 runs (166 atoms): 2,047 to 6,101 s each on 4 vCPUs (AMD EPYC, Intel Xeon).", "r²SCAN relaxation, 128 runs (166 atoms): 127 to 1,337 s each on 16 vCPUs (AMD EPYC, Intel Xeon).", "HSE06 single point, 4 runs (166 atoms): 655 to 1,292 s each on 16 vCPUs (AMD EPYC, Intel Xeon)."]}